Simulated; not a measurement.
{"formula": "Tl3PrNd2Se6", "space_group": "C2/m", "property": "effective masses", "method": {"name": "r²SCAN+rVV10 without spin–orbit coupling or phonons, as the bare bands' conductivity masses, averaged over each edge's carriers at 300 K", "program": "Our DFT code and BoltzTraP2 26.3.1", "known_error": "We have no test with 4f electrons in the core, and in our tests against HSE06 with spin–orbit coupling, r²SCAN's mean masses were 8% off for the electrons of 12 semiconductors and 13% off for the holes of nine, which were mostly too light."}, "notes": ["A carrier's mass is the harmonic mean over directions.", "The distance to the next band is the least at one k-point, among the states within 0.1 eV of the edge.", "Spin–orbit coupling on its heavy atoms can change the masses markedly.", "Real 4f levels, which are left out, can lie within the gap, and then take the place of a band edge.", "Coordinates of k are in the reciprocal axes of the conventional cell.", "The remaining notes are on the crystal's structure and ground state.", "Pr and Nd are calculated as trivalent, with their 4f electrons held in the core, so those moments and levels are left out. Their PAW files are pslibrary's, regenerated with an added f projector that was set by agreement with VASP.", "The gap in r²SCAN+rVV10 is typically 20 to 30% too narrow, by our tests.", "The ground state's values with spin–orbit coupling are our DFT code's without it, plus the changes that VASP finds in r²SCAN, since our DFT code can't add it with our PAW files that hold 4f electrons in the core."], "values": {"electron_mass_mₑ": 0.71, "electron_masses_by_direction_mₑ": {"along a": 0.5, "along b": 0.51, "normal to the ab plane": 4.0}, "electron_density_of_states_mass_mₑ": 2.4, "effective_density_of_conduction_states_at_300_K_per_cm3": 9.1e+19, "conduction_bottom_at": "zone-boundary point k = (0.5, 0.5, −0.5)", "distance_to_the_next_conduction_band_eV": 0.28, "hole_mass_mₑ": 0.29, "hole_masses_by_direction_mₑ": {"normal to the ab plane": 0.19, "along a": 0.38, "along b": 0.38}, "hole_density_of_states_mass_mₑ": 0.29, "effective_density_of_valence_states_at_300_K_per_cm3": 3.9e+18, "valence_top_at": "zone-boundary point k = (0, 0, 0.5)", "distance_to_the_next_valence_band_eV": 1.03}, "structure": {"cell": {"a": 7.429, "b": 12.868, "c": 8.054, "beta": 107.9}, "sites": [["Tl", "2a", 0, 0, 0], ["Tl", "4g", 0, 0.3337, 0], ["Pr", "2d", 0, 0.5, 0.5], ["Nd", "4h", 0, 0.1667, 0.5], ["Se", "4i", 0.2359, 0, 0.7139], ["Se", "8j", 0.2392, 0.3323, 0.7144]], "relaxed_in": "r²SCAN+rVV10", "starting_structure": "a calculated one from the Alexandria database"}, "ground_state": {"method": "r²SCAN+rVV10", "program": "our DFT code", "energy_above_hull_meV_per_atom": 0, "magnetic_order_without_4f_moments": "none"}, "run_times": {"this_property": ["Our DFT code, r²SCAN+rVV10 single point with band energies, 6 runs (12 atoms, 3×3×3 k-mesh): from 15 s (bands at 55 k-points) to 32 s (bands at 320 k-points) on 16 vCPUs (Intel Xeon), summing to 2.5 min.", "BoltzTraP2, band interpolation and Boltzmann transport (12 atoms, 4 bands, 725 irreducible k-points): 19 s on 4 vCPUs (Intel Xeon).", "Together these used 42 vCPU-minutes."]}}